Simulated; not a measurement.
{"material": "K(110) on VN(110) (rock salt structure)", "family": "metal films on conducting carbides and nitrides", "design": {"metal": "K(110)", "substrate": "VN(110)"}, "interface": "K(110) on VN(110) (rock salt structure)", "metal_structure": "bcc", "model": "A clean film on a clean face, at 0 K. It is strained to a common cell with at least six of its atoms to a layer, and never to a smaller one or a multiple of that, even where the two lattices match, so it usually meets the face at many different sites. The work of adhesion is the work to part them, or twice the metal's surface energy if that is less. The contact angle follows from it by the Young–Dupré equation.", "method": "r²SCAN+rVV10 with PAW at 450 eV, in the DFT code. The learned potential PET-MAD searched for the face's reconstruction and the film's placing, and DFT relaxed the lowest that it found, with the ceramic's lower half held and the film's outer layers rigid. There is no dipole correction. Each material's crystal and surface energy, and an insulator's band edges, were calculated once beforehand, and aren't among this design's timed runs.", "check_against_measurements": {"summary": "The work of adhesion was compared with published wetting, mostly read at second hand (Samsonov 1980, Xiao 1996, Nicholas 1998, Frage 2002, and others). Nearly all is of liquid drops, whose works were divided by 0.78, the median ratio of the liquids' measured tensions to the calculated surface energies. Only six pairs on these crystals were scored, too few for a verdict. Changes between Ag, Cu, Co and Ni on TiN were 0.89 J/m² off, against 1.68 for predicting none. The one change of substrate was 2.7 J/m² off, against a single doubtful angle for Co on ZrN, so the least change is supported only for a change of metal. On TiN and TiC, Ag, Cu, Co and Sn came out 0.5 to 1.2 J/m² too high. Pairs that reacted in the laboratory or were disputed were left out, though some are allowed here, such as Co on TiC. The angle was not scored, and the height is unchecked. Those six are all on the rock salt structure. Two that were found later, Cu on Mo₂C and Ag on Ti₂SnC, were missed by 0.1 and 0.2 J/m². The second was calculated to wet fully, so its value is just twice silver's surface energy. The other structures are unchecked, as are films of Sb, Bi and compounds.", "properties": {"work of adhesion": {"bar": "missed, with an error in a change of 1.30 J/m² where at most 0.45 was allowed, on 4 independent changes where 8 were needed", "least_change_taken_as_resolved": "1.5 J/m²"}}}, "caution": "Some of these results are doubtful; see the notes after them.", "work_of_adhesion_J_per_m2": 0.26, "work_to_part_J_per_m2": 1.23, "work_to_part_before_sides_relax_J_per_m2": 1.3, "work_to_part_by_PET_MAD_J_per_m2": 0.97, "given_back_as_sides_relax_J_per_m2": {"film": 0.04, "ceramic": 0.02}, "contact_angle_degrees": 0, "metal_surface_energy_J_per_m2": 0.13, "ceramic_surface_energy_mean_of_both_faces_J_per_m2": 2.5, "first_layer_above_highest_ceramic_atom_angstrom": 2.25, "first_layer_to_nearest_ceramic_atom": {"K–V": {"least_angstrom": 3.46, "mean_angstrom": 3.53, "film_atoms": 6, "film_atoms_near_the_least": 6, "near_means_within_angstrom": 0.35}, "K–N": {"least_angstrom": 2.61, "mean_angstrom": 2.65, "film_atoms": 6, "film_atoms_near_the_least": 6, "near_means_within_angstrom": 0.35}}, "in_the_top_angstrom_of_a_cell_of_the_bare_face": "1 N and 1 V", "area_angstrom2": 106.6, "film_principal_strains": [-0.0545, -0.0545], "angle_as_laid_between_film_shortest_in_plane_bond_and_face_shortest_repeat_degrees": 38.9, "k_mesh": [3, 2, 1], "structure_relaxed_by_PET_MAD": {"cell_angstrom": [[2.894, 8.185, 0.0], [-11.576, 4.093, 0.0], [0.0, 0.0, 32.467]], "elements": ["V", "V", "V", "V", "V", "V", "V", "V", "V", "N", "N", "N", "N", "N", "N", "N", "N", "N", "V", "V", "V", "V", "V", "V", "V", "V", "V", "N", "N", "N", "N", "N", "N", "N", "N", "N", "V", "V", "V", "V", "V", "V", "V", "V", "V", "N", "N", "N", "N", "N", "N", "N", "N", "N", "V", "V", "V", "V", "V", "V", "V", "V", "V", "N", "N", "N", "N", "N", "N", "N", "N", "N", "V", "V", "V", "V", "V", "V", "V", "V", "V", "N", "N", "N", "N", "N", "N", "N", "N", "N", "V", "V", "V", "V", "V", "V", "V", "V", "V", "N", "N", "N", "N", "N", "N", "N", "N", "N", "K", "K", "K", "K", "K", "K", "K", "K", "K", "K", "K", "K", "K", "K", "K", "K", "K", "K", "K", "K", "K", "K", "K", "K"], "positions_angstrom": [[-7.231, 6.14, 5.753], [-7.231, 10.233, 5.753], [-4.337, 6.14, 5.753], [-4.337, 10.233, 5.753], [-1.443, 6.14, 5.753], [-4.337, 2.047, 5.753], [-10.125, 6.14, 5.753], [1.451, 6.14, 5.753], [-1.443, 2.047, 5.753], [-7.23, 4.094, 5.5], [-7.23, 8.187, 5.5], [-4.336, 4.094, 5.5], [-4.336, 8.187, 5.5], [-1.442, 4.094, 5.5], [-1.442, 8.187, 5.5], [-10.124, 4.094, 5.5], [-10.124, 8.187, 5.5], [1.452, 8.187, 5.5], [-8.674, 4.089, 6.801], [-8.674, 8.182, 6.801], [-5.78, 4.089, 6.801], [-5.78, 8.182, 6.801], [-2.886, 4.089, 6.801], [-2.886, 8.182, 6.801], [-8.674, 12.275, 6.801], [0.008, 4.089, 6.801], [0.008, 8.182, 6.801], [-8.679, 6.136, 6.971], [-8.679, 10.228, 6.971], [-5.785, 6.136, 6.971], [-5.785, 10.228, 6.971], [-2.891, 6.136, 6.971], [-2.891, 10.228, 6.971], [0.003, 2.043, 6.971], [0.003, 6.136, 6.971], [-2.891, 2.043, 6.971], [-7.235, 6.139, 8.432], [-7.235, 10.232, 8.432], [-4.341, 6.139, 8.432], [-4.341, 10.232, 8.432], [-1.447, 6.139, 8.432], [-4.341, 2.046, 8.432], [-10.129, 6.139, 8.432], [1.447, 6.139, 8.432], [-1.447, 2.046, 8.432], [-7.235, 4.093, 8.432], [-7.235, 8.185, 8.432], [-4.341, 4.093, 8.432], [-4.341, 8.185, 8.432], [-1.447, 4.093, 8.432], [-1.447, 8.185, 8.432], [-10.129, 4.093, 8.432], [1.447, 4.093, 8.432], [1.447, 8.185, 8.432], [-8.686, 4.266, 9.782], [-8.683, 8.35, 9.795], [-5.79, 4.26, 9.794], [-5.789, 8.378, 9.782], [-2.895, 4.288, 9.78], [-2.898, 8.363, 9.78], [-0.0, 0.193, 9.777], [-0.004, 4.276, 9.777], [-0.004, 8.347, 9.798], [-8.677, 6.246, 9.896], [-8.682, 10.344, 9.911], [-5.787, 6.25, 9.912], [-5.792, 10.344, 9.899], [-2.899, 6.254, 9.901], [-5.784, 2.155, 9.899], [-0.006, 2.16, 9.899], [0.003, 6.248, 9.898], [-2.895, 2.158, 9.91], [-7.186, 6.244, 11.534], [-7.292, 10.344, 11.535], [-4.391, 6.253, 11.54], [-4.343, 10.341, 11.529], [-1.456, 6.25, 11.53], [-4.292, 2.152, 11.536], [-10.135, 6.248, 11.522], [1.499, 6.244, 11.534], [-1.5, 2.16, 11.531], [-7.223, 4.201, 11.299], [-7.232, 8.293, 11.313], [-4.338, 4.202, 11.314], [-4.354, 8.295, 11.3], [-1.464, 4.204, 11.296], [-1.438, 8.295, 11.3], [-10.145, 4.201, 11.296], [1.458, 4.202, 11.295], [1.45, 8.293, 11.312], [-8.683, 4.22, 12.498], [-8.675, 8.309, 12.554], [-5.78, 4.221, 12.557], [-5.795, 8.303, 12.555], [-2.901, 4.21, 12.557], [-2.894, 8.315, 12.506], [2.887, 8.309, 12.554], [-0.0, 4.217, 12.494], [0.009, 8.32, 12.555], [-8.696, 6.246, 12.819], [-8.686, 10.348, 12.935], [-5.792, 6.256, 12.936], [-5.78, 10.356, 12.819], [-2.887, 6.262, 12.83], [-5.798, 2.156, 12.828], [0.009, 2.172, 12.818], [-0.013, 6.249, 12.816], [-2.897, 2.164, 12.937], [-10.505, 10.263, 15.199], [-9.772, 14.543, 15.186], [-13.454, 14.361, 15.261], [-15.513, 10.445, 15.248], [-16.339, 18.428, 15.223], [-18.447, 14.509, 15.196], [-7.922, 12.549, 19.18], [-9.229, 8.382, 19.328], [-11.191, 15.414, 19.436], [-12.626, 11.269, 19.219], [-14.745, 17.616, 19.45], [-16.213, 13.561, 19.261], [-10.335, 11.645, 23.218], [-8.888, 15.738, 23.218], [-13.711, 14.374, 23.218], [-15.158, 10.281, 23.218], [-17.088, 17.102, 23.218], [-18.535, 13.009, 23.218], [-7.923, 12.327, 26.967], [-9.37, 8.234, 26.967], [-11.3, 15.056, 26.967], [-12.747, 10.963, 26.967], [-14.676, 17.784, 26.967], [-16.123, 13.692, 26.967]]}, "structure_relaxed_by_DFT": {"cell_angstrom": [[2.894, 8.185, 0.0], [-11.576, 4.093, 0.0], [0.0, 0.0, 32.467]], "elements": ["V", "V", "V", "V", "V", "V", "V", "V", "V", "N", "N", "N", "N", "N", "N", "N", "N", "N", "V", "V", "V", "V", "V", "V", "V", "V", "V", "N", "N", "N", "N", "N", "N", "N", "N", "N", "V", "V", "V", "V", "V", "V", "V", "V", "V", "N", "N", "N", "N", "N", "N", "N", "N", "N", "V", "V", "V", "V", "V", "V", "V", "V", "V", "N", "N", "N", "N", "N", "N", "N", "N", "N", "V", "V", "V", "V", "V", "V", "V", "V", "V", "N", "N", "N", "N", "N", "N", "N", "N", "N", "V", "V", "V", "V", "V", "V", "V", "V", "V", "N", "N", "N", "N", "N", "N", "N", "N", "N", "K", "K", "K", "K", "K", "K", "K", "K", "K", "K", "K", "K", "K", "K", "K", "K", "K", "K", "K", "K", "K", "K", "K", "K"], "positions_angstrom": [[-7.231, 6.14, 5.753], [-7.231, 10.233, 5.753], [-4.337, 6.14, 5.753], [-4.337, 10.233, 5.753], [-1.443, 6.14, 5.753], [-4.337, 2.047, 5.753], [-10.125, 6.14, 5.753], [1.451, 6.14, 5.753], [-1.443, 2.047, 5.753], [-7.23, 4.094, 5.5], [-7.23, 8.187, 5.5], [-4.336, 4.094, 5.5], [-4.336, 8.187, 5.5], [-1.442, 4.094, 5.5], [-1.442, 8.187, 5.5], [-10.124, 4.094, 5.5], [-10.124, 8.187, 5.5], [1.452, 8.187, 5.5], [-8.674, 4.089, 6.801], [-8.674, 8.182, 6.801], [-5.78, 4.089, 6.801], [-5.78, 8.182, 6.801], [-2.886, 4.089, 6.801], [-2.886, 8.182, 6.801], [-8.674, 12.275, 6.801], [0.008, 4.089, 6.801], [0.008, 8.182, 6.801], [-8.679, 6.136, 6.971], [-8.679, 10.228, 6.971], [-5.785, 6.136, 6.971], [-5.785, 10.228, 6.971], [-2.891, 6.136, 6.971], [-2.891, 10.228, 6.971], [0.003, 2.043, 6.971], [0.003, 6.136, 6.971], [-2.891, 2.043, 6.971], [-7.235, 6.139, 8.432], [-7.235, 10.232, 8.432], [-4.341, 6.139, 8.432], [-4.341, 10.232, 8.432], [-1.447, 6.139, 8.432], [-4.341, 2.046, 8.432], [-10.129, 6.139, 8.432], [1.447, 6.139, 8.432], [-1.447, 2.046, 8.432], [-7.235, 4.093, 8.432], [-7.235, 8.185, 8.432], [-4.341, 4.093, 8.432], [-4.341, 8.185, 8.432], [-1.447, 4.093, 8.432], [-1.447, 8.185, 8.432], [-10.129, 4.093, 8.432], [1.447, 4.093, 8.432], [1.447, 8.185, 8.432], [-8.68, 3.949, 9.794], [-8.708, 8.182, 9.842], [-5.815, 4.088, 9.841], [-5.784, 8.349, 9.804], [-2.888, 4.257, 9.806], [-2.891, 8.045, 9.792], [0.006, 0.165, 9.802], [0.001, 3.954, 9.788], [-0.028, 8.18, 9.844], [-8.678, 6.095, 9.892], [-8.667, 10.277, 9.871], [-5.773, 6.184, 9.872], [-5.798, 10.243, 9.912], [-2.904, 6.151, 9.912], [-5.784, 2.003, 9.893], [-0.01, 2.055, 9.912], [0.004, 6.098, 9.892], [-2.879, 2.091, 9.872], [-7.116, 6.121, 11.427], [-7.341, 10.241, 11.465], [-4.446, 6.15, 11.466], [-4.206, 10.2, 11.605], [-1.314, 6.107, 11.602], [-4.219, 2.031, 11.426], [-9.995, 6.107, 11.605], [1.567, 6.12, 11.423], [-1.555, 2.057, 11.466], [-7.2, 4.059, 11.311], [-7.23, 8.182, 11.303], [-4.336, 4.091, 11.302], [-4.336, 8.206, 11.314], [-1.442, 4.113, 11.312], [-1.413, 8.153, 11.313], [-10.126, 4.112, 11.314], [1.48, 4.059, 11.309], [1.451, 8.183, 11.303], [-8.63, 3.94, 12.513], [-8.655, 8.472, 12.597], [-5.76, 4.38, 12.598], [-5.811, 8.192, 12.557], [-2.916, 4.1, 12.556], [-2.841, 8.035, 12.516], [2.871, 8.19, 12.556], [0.052, 3.945, 12.512], [0.027, 8.473, 12.599], [-8.632, 6.14, 12.742], [-8.684, 10.359, 12.99], [-5.79, 6.268, 12.991], [-5.768, 10.223, 12.808], [-2.874, 6.129, 12.81], [-5.737, 2.05, 12.745], [0.02, 2.037, 12.806], [0.05, 6.14, 12.743], [-2.895, 2.178, 12.993], [-10.631, 10.273, 15.197], [-9.692, 14.441, 15.274], [-13.542, 14.36, 15.216], [-15.488, 10.34, 15.284], [-16.448, 18.434, 15.208], [-18.398, 14.417, 15.268], [-7.953, 12.406, 19.318], [-9.375, 8.277, 19.274], [-11.271, 15.277, 19.43], [-12.692, 11.166, 19.229], [-14.75, 17.703, 19.411], [-16.19, 13.625, 19.265], [-10.33, 11.675, 23.194], [-8.883, 15.768, 23.194], [-13.706, 14.403, 23.194], [-15.153, 10.311, 23.194], [-17.083, 17.132, 23.194], [-18.53, 13.039, 23.194], [-7.918, 12.357, 26.943], [-9.365, 8.264, 26.943], [-11.295, 15.086, 26.943], [-12.742, 10.993, 26.943], [-14.671, 17.814, 26.943], [-16.118, 13.721, 26.943]]}, "work_of_adhesion_is_capped": "The calculated work to part is larger than the metal's own work of cohesion, so the work of adhesion is the latter. The work to part is the interface's, and a margin of under about 0.1 J/m² doesn't settle which would break first.", "notes_on_the_results": {"known_limit": "The work to part is the strained film's, while the metal's surface energy is the unstrained one. The contact angle, the cap on the work of adhesion and any interface energy therefore mix the two, and may be biased where the strain changes the film's area by over 5%, as it does in this cell. The size of that bias wasn't calculated. ", "warnings": ["The first layer's atoms have moved sideways against one another by 1.2 Å in rms, so that layer has turned or rearranged under the rest of the film, and the results are for that structure. In PET-MAD this placing takes 0.97 J/m² to part, against a median of 0.97 for all 16."]}, "run_times": ["search of a film's placings with PET-MAD (132 atoms): 97 s on 16 vCPUs (AMD EPYC).", "r²SCAN+rVV10 relaxation of a slab, 5 runs (24 to 132 atoms): 14 to 1,786 s each on 16 vCPUs (AMD EPYC, Intel Xeon)."]}